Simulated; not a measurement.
{"material": "amorphous Be₀.₇B₀.₃O₀.₈₄N₀.₂₁ on GaN", "family": "amorphous insulators on GaN and silicon carbide", "design": {"channel": "GaN", "host": "Be", "guest": "B", "share": 0.3, "nitrogen": 0.2}, "what": "one periodic stack of amorphous Be₀.₇B₀.₃O₀.₈₄N₀.₂₁ and GaN(0001), with two interfaces", "formula": "Be54Ga120B23H18N137O72", "method": "Quenched from the melt with the learned potential PET-MAD, and partly relaxed in r²SCAN with the channel's inner planes held. The barriers use this stack's line-up, HSE06 edges for the channel, and dielectric-dependent PBE0 edges for the vibrating glass. The channel is two mirrored halves, whose backs are capped with hydrogen and face each other across a gap.", "check_against_measurements": {"summary": "Barriers for holes were compared with 18 photoemission values from three groups, mostly of simple oxides on GaN. A change of insulator within one group's values was 0.63 eV off, against 1.03 eV for predicting no change, but among the metal oxides alone it was hardly better than predicting no change. Barriers for electrons failed the same check (1.6 eV off, no better than no change), and oxynitrides, the interface's own dipole and the other properties are unchecked.", "properties": {"barrier for holes": {"bar": "missed, with an error in a change of 0.63 eV, where 0.5 was allowed and predicting no change gives 1.03", "least_change_taken_as_resolved": "0.65 eV"}}, "failed": {"barrier for electrons": "an error in a change of 1.63 eV, against a bar of 0.50 and 1.60 for predicting no change"}}, "known_limit": "Against 12 measured cases on GaN and SiC, ten of this method's conduction edges were within about 0.8 eV, as often high as low. MgO's was about 3 eV too low, and that of an oxide of Al and Ti 1.5 eV too high. So a change in the barrier for electrons between insulators was no better than predicting none.", "caveats": ["By our own rule, a cell is partly crystallised if its cations' strongest Bragg peak is over half a perfect crystal's. Glassy ones have 0.15 to 0.4 of it, and some lie between.", "The hybrid's gaps of these glasses can miss those of real films by about 2 eV either way. Silica's is 9.9 eV against a measured 8.9 (Afanas'ev and Stesmans, 2000), and MgO's barriers on GaN are 2.3 eV for holes and 0.1 for electrons, against a measured 1.2 and 2.8 (Supardan and colleagues, 2019)."], "quench_ps": 14.4, "partly_crystallised": false, "strongest_bragg_peak_of_the_cations": 0.158, "barriers_ev": {"electrons": 4.438, "holes": -0.119}, "r2scan_gap_at_one_k_point_ev": 0.521, "largest_force_left_ev_angstrom": 0.078, "structure_from_learned_potential": {"lattice_angstrom": [[9.567, 5.524, 0.0], [-9.567, 5.524, 0.0], [0.0, 0.0, 46.404]], "sites_fractional": [["Ga", 0.0001, 0.4967, 0.6044], ["Ga", 0.172, 0.8415, 0.603], ["Ga", 0.001, 0.9995, 0.6031], ["Ga", 0.1699, 0.3392, 0.6031], ["Ga", 0.3496, 0.6739, 0.6042], ["Ga", 0.3401, 0.1773, 0.6118], ["Ga", 0.5021, 0.5067, 0.5979], ["Ga", 0.6713, 0.8446, 0.6034], ["Ga", 0.4974, 0.0023, 0.6032], ["Ga", 0.6736, 0.336, 0.5997], ["Ga", 0.8313, 0.6605, 0.6066], ["Ga", 0.8282, 0.1635, 0.6021], ["N", 0.1736, 0.6684, 0.5936], ["N", 0.3366, 0.0137, 0.591], ["N", 0.1735, 0.1713, 0.5936], ["N", 0.3345, 0.5017, 0.5884], ["N", 0.5038, 0.8394, 0.5889], ["N", 0.5017, 0.3372, 0.5924], ["N", 0.6708, 0.673, 0.5911], ["N", 0.8386, 0.0035, 0.5893], ["N", 0.6627, 0.1655, 0.5883], ["N", 0.8411, 0.5056, 0.5891], ["N", 0.9971, 0.8278, 0.591], ["N", 0.0001, 0.3307, 0.5902], ["Ga", 0.1676, 0.6668, 0.5494], ["Ga", 0.3345, 0.0031, 0.549], ["Ga", 0.1688, 0.1672, 0.5497], ["Ga", 0.3322, 0.5003, 0.5469], ["Ga", 0.5004, 0.8341, 0.5477], ["Ga", 0.4984, 0.3311, 0.5484], ["Ga", 0.6693, 0.6692, 0.5481], ["Ga", 0.8341, 0.0005, 0.5478], ["Ga", 0.6658, 0.1653, 0.5472], ["Ga", 0.8355, 0.5021, 0.5477], ["Ga", 0.999, 0.8318, 0.5488], ["Ga", 0.9996, 0.3328, 0.5482], ["N", 0.0, 0.5, 0.5349], ["N", 0.1667, 0.8333, 0.5349], ["N", 0.0, 0.0, 0.5349], ["N", 0.1667, 0.3333, 0.5349], ["N", 0.3333, 0.6667, 0.5349], ["N", 0.3333, 0.1667, 0.5349], ["N", 0.5, 0.5, 0.5349], ["N", 0.6667, 0.8333, 0.5349], ["N", 0.5, 0.0, 0.5349], ["N", 0.6667, 0.3333, 0.5349], ["N", 0.8333, 0.6667, 0.5349], ["N", 0.8333, 0.1667, 0.5349], ["Ga", 0.0, 0.5, 0.4927], ["Ga", 0.1667, 0.8333, 0.4927], ["Ga", 0.0, 0.0, 0.4927], ["Ga", 0.1667, 0.3333, 0.4927], ["Ga", 0.3333, 0.6667, 0.4927], ["Ga", 0.3333, 0.1667, 0.4927], ["Ga", 0.5, 0.5, 0.4927], ["Ga", 0.6667, 0.8333, 0.4927], ["Ga", 0.5, 0.0, 0.4927], ["Ga", 0.6667, 0.3333, 0.4927], ["Ga", 0.8333, 0.6667, 0.4927], ["Ga", 0.8333, 0.1667, 0.4927], ["N", 0.1667, 0.6667, 0.4789], ["N", 0.3333, 1.0, 0.4789], ["N", 0.1667, 0.1667, 0.4789], ["N", 0.3333, 0.5, 0.4789], ["N", 0.5, 0.8333, 0.4789], ["N", 0.5, 0.3333, 0.4789], ["N", 0.6667, 0.6667, 0.4789], ["N", 0.8333, 1.0, 0.4789], ["N", 0.6667, 0.1667, 0.4789], ["N", 0.8333, 0.5, 0.4789], ["N", 0.0, 0.8333, 0.4789], ["N", 1.0, 0.3333, 0.4789], ["Ga", 0.1667, 0.6667, 0.4367], ["Ga", 0.3333, 1.0, 0.4367], ["Ga", 0.1667, 0.1667, 0.4367], ["Ga", 0.3333, 0.5, 0.4367], ["Ga", 0.5, 0.8333, 0.4367], ["Ga", 0.5, 0.3333, 0.4367], ["Ga", 0.6667, 0.6667, 0.4367], ["Ga", 0.8333, 1.0, 0.4367], ["Ga", 0.6667, 0.1667, 0.4367], ["Ga", 0.8333, 0.5, 0.4367], ["Ga", 0.0, 0.8333, 0.4367], ["Ga", 1.0, 0.3333, 0.4367], ["N", 0.0, 0.5, 0.4229], ["N", 0.1667, 0.8333, 0.4229], ["N", 0.0, 0.0, 0.4229], ["N", 0.1667, 0.3333, 0.4229], ["N", 0.3333, 0.6667, 0.4229], ["N", 0.3333, 0.1667, 0.4229], ["N", 0.5, 0.5, 0.4229], ["N", 0.6667, 0.8333, 0.4229], ["N", 0.5, 0.0, 0.4229], ["N", 0.6667, 0.3333, 0.4229], ["N", 0.8333, 0.6667, 0.4229], ["N", 0.8333, 0.1667, 0.4229], ["Ga", 0.0, 0.5, 0.3808], ["Ga", 0.1667, 0.8333, 0.3808], ["Ga", 0.0, 0.0, 0.3808], ["Ga", 0.1667, 0.3333, 0.3808], ["Ga", 0.3333, 0.6667, 0.3808], ["Ga", 0.3333, 0.1667, 0.3808], ["Ga", 0.5, 0.5, 0.3808], ["Ga", 0.6667, 0.8333, 0.3808], ["Ga", 0.5, 0.0, 0.3808], ["Ga", 0.6667, 0.3333, 0.3808], ["Ga", 0.8333, 0.6667, 0.3808], ["Ga", 0.8333, 0.1667, 0.3808], ["N", 0.1667, 0.6667, 0.367], ["N", 0.3333, 1.0, 0.367], ["N", 0.1667, 0.1667, 0.367], ["N", 0.3333, 0.5, 0.367], ["N", 0.5, 0.8333, 0.367], ["N", 0.5, 0.3333, 0.367], ["N", 0.6667, 0.6667, 0.367], ["N", 0.8333, 1.0, 0.367], ["N", 0.6667, 0.1667, 0.367], ["N", 0.8333, 0.5, 0.367], ["N", 0.0, 0.8333, 0.367], ["N", 1.0, 0.3333, 0.367], ["H", 0.3333, 1.0, 0.345], ["H", 0.1667, 0.1667, 0.345], ["H", 0.3333, 0.5, 0.345], ["H", 0.5, 0.8333, 0.345], ["H", 0.6667, 0.6667, 0.345], ["H", 0.6667, 0.1667, 0.345], ["H", 0.8333, 0.5, 0.345], ["H", 0.0, 0.8333, 0.345], ["H", 1.0, 0.3333, 0.345], ["Ga", 0.9959, 0.496, 0.0027], ["Ga", 0.1588, 0.8241, 0.0012], ["Ga", 0.9877, 0.9916, 0.999], ["Ga", 0.1634, 0.3318, 0.0013], ["Ga", 0.3256, 0.6642, 0.0013], ["Ga", 0.3331, 0.1637, 0.0011], ["Ga", 0.4905, 0.4903, 0.9986], ["Ga", 0.6644, 0.8421, 0.0011], ["Ga", 0.4972, 0.0016, 0.0032], ["Ga", 0.661, 0.337, 0.9989], ["Ga", 0.8296, 0.6683, 0.0001], ["Ga", 0.836, 0.1687, 0.0004], ["N", 0.1621, 0.6626, 0.0163], ["N", 0.3251, 0.9926, 0.0144], ["N", 0.1602, 0.159, 0.0118], ["N", 0.3322, 0.501, 0.0139], ["N", 0.4935, 0.8307, 0.0143], ["N", 0.4958, 0.3318, 0.0153], ["N", 0.6584, 0.6663, 0.0114], ["N", 0.832, 0.0011, 0.0152], ["N", 0.6671, 0.1713, 0.0126], ["N", 0.8299, 0.5015, 0.0131], ["N", 0.9957, 0.8323, 0.0135], ["N", 0.9984, 0.3329, 0.0157], ["Ga", 0.1665, 0.6663, 0.0573], ["Ga", 0.3317, 0.9989, 0.0565], ["Ga", 0.1656, 0.1652, 0.0554], ["Ga", 0.3338, 0.5004, 0.056], ["Ga", 0.499, 0.8323, 0.0566], ["Ga", 0.5, 0.3336, 0.0565], ["Ga", 0.6648, 0.6661, 0.0552], ["Ga", 0.8339, 0.0006, 0.0566], ["Ga", 0.6679, 0.1686, 0.0557], ["Ga", 0.8327, 0.5001, 0.0559], ["Ga", 0.9996, 0.8336, 0.056], ["Ga", 0.0, 0.3333, 0.0569], ["N", 0.0, 0.5, 0.0698], ["N", 0.1667, 0.8333, 0.0698], ["N", 0.0, 0.0, 0.0698], ["N", 0.1667, 0.3333, 0.0698], ["N", 0.3333, 0.6667, 0.0698], ["N", 0.3333, 0.1667, 0.0698], ["N", 0.5, 0.5, 0.0698], ["N", 0.6667, 0.8333, 0.0698], ["N", 0.5, 0.0, 0.0698], ["N", 0.6667, 0.3333, 0.0698], ["N", 0.8333, 0.6667, 0.0698], ["N", 0.8333, 0.1667, 0.0698], ["Ga", 0.0, 0.5, 0.1119], ["Ga", 0.1667, 0.8333, 0.1119], ["Ga", 0.0, 0.0, 0.1119], ["Ga", 0.1667, 0.3333, 0.1119], ["Ga", 0.3333, 0.6667, 0.1119], ["Ga", 0.3333, 0.1667, 0.1119], ["Ga", 0.5, 0.5, 0.1119], ["Ga", 0.6667, 0.8333, 0.1119], ["Ga", 0.5, 0.0, 0.1119], ["Ga", 0.6667, 0.3333, 0.1119], ["Ga", 0.8333, 0.6667, 0.1119], ["Ga", 0.8333, 0.1667, 0.1119], ["N", 0.1667, 0.6667, 0.1257], ["N", 0.3333, 1.0, 0.1257], ["N", 0.1667, 0.1667, 0.1257], ["N", 0.3333, 0.5, 0.1257], ["N", 0.5, 0.8333, 0.1257], ["N", 0.5, 0.3333, 0.1257], ["N", 0.6667, 0.6667, 0.1257], ["N", 0.8333, 1.0, 0.1257], ["N", 0.6667, 0.1667, 0.1257], ["N", 0.8333, 0.5, 0.1257], ["N", 0.0, 0.8333, 0.1257], ["N", 1.0, 0.3333, 0.1257], ["Ga", 0.1667, 0.6667, 0.1679], ["Ga", 0.3333, 1.0, 0.1679], ["Ga", 0.1667, 0.1667, 0.1679], ["Ga", 0.3333, 0.5, 0.1679], ["Ga", 0.5, 0.8333, 0.1679], ["Ga", 0.5, 0.3333, 0.1679], ["Ga", 0.6667, 0.6667, 0.1679], ["Ga", 0.8333, 1.0, 0.1679], ["Ga", 0.6667, 0.1667, 0.1679], ["Ga", 0.8333, 0.5, 0.1679], ["Ga", 0.0, 0.8333, 0.1679], ["Ga", 1.0, 0.3333, 0.1679], ["N", 0.0, 0.5, 0.1817], ["N", 0.1667, 0.8333, 0.1817], ["N", 0.0, 0.0, 0.1817], ["N", 0.1667, 0.3333, 0.1817], ["N", 0.3333, 0.6667, 0.1817], ["N", 0.3333, 0.1667, 0.1817], ["N", 0.5, 0.5, 0.1817], ["N", 0.6667, 0.8333, 0.1817], ["N", 0.5, 0.0, 0.1817], ["N", 0.6667, 0.3333, 0.1817], ["N", 0.8333, 0.6667, 0.1817], ["N", 0.8333, 0.1667, 0.1817], ["Ga", 0.0, 0.5, 0.2239], ["Ga", 0.1667, 0.8333, 0.2239], ["Ga", 0.0, 0.0, 0.2239], ["Ga", 0.1667, 0.3333, 0.2239], ["Ga", 0.3333, 0.6667, 0.2239], ["Ga", 0.3333, 0.1667, 0.2239], ["Ga", 0.5, 0.5, 0.2239], ["Ga", 0.6667, 0.8333, 0.2239], ["Ga", 0.5, 0.0, 0.2239], ["Ga", 0.6667, 0.3333, 0.2239], ["Ga", 0.8333, 0.6667, 0.2239], ["Ga", 0.8333, 0.1667, 0.2239], ["N", 0.1667, 0.6667, 0.2377], ["N", 0.3333, 1.0, 0.2377], ["N", 0.1667, 0.1667, 0.2377], ["N", 0.3333, 0.5, 0.2377], ["N", 0.5, 0.8333, 0.2377], ["N", 0.5, 0.3333, 0.2377], ["N", 0.6667, 0.6667, 0.2377], ["N", 0.8333, 1.0, 0.2377], ["N", 0.6667, 0.1667, 0.2377], ["N", 0.8333, 0.5, 0.2377], ["N", 0.0, 0.8333, 0.2377], ["N", 1.0, 0.3333, 0.2377], ["H", 0.3333, 1.0, 0.2596], ["H", 0.1667, 0.1667, 0.2596], ["H", 0.3333, 0.5, 0.2596], ["H", 0.5, 0.8333, 0.2596], ["H", 0.6667, 0.6667, 0.2596], ["H", 0.6667, 0.1667, 0.2596], ["H", 0.8333, 0.5, 0.2596], ["H", 0.0, 0.8333, 0.2596], ["H", 1.0, 0.3333, 0.2596], ["N", 0.5712, 0.1759, 0.7231], ["Be", 0.7757, 0.7125, 0.742], ["N", 0.7768, 0.5996, 0.6467], ["O", 0.0866, 0.9124, 0.6882], ["B", 0.3835, 0.4424, 0.7621], ["B", 0.0291, 0.4116, 0.8621], ["Be", 0.6737, 0.5146, 0.7801], ["O", 0.9761, 0.144, 0.8205], ["B", 0.9158, 0.9794, 0.7482], ["O", 0.0216, 0.3628, 0.7276], ["N", 0.3461, 0.0605, 0.7519], ["O", 0.7975, 0.7966, 0.9169], ["N", 0.5408, 0.6199, 0.8861], ["O", 0.0944, 0.8416, 0.8841], ["Be", 0.4634, 0.9257, 0.8639], ["O", 0.8984, 0.0899, 0.6814], ["O", 0.1807, 0.2069, 0.6977], ["Be", 0.7252, 0.4818, 0.8851], ["N", 0.2801, 0.4161, 0.7441], ["O", 0.8971, 0.1907, 0.9628], ["O", 0.6741, 0.9357, 0.965], ["O", 0.9853, 0.9701, 0.6421], ["Be", 0.8703, 0.5076, 0.7545], ["B", 0.5438, 0.8043, 0.7307], ["Be", 0.6266, 0.9937, 0.653], ["Be", 0.6651, 0.2695, 0.6963], ["Be", 0.2152, 0.9036, 0.7029], ["Be", 0.6645, 0.0451, 0.7678], ["Be", 0.8437, 0.9423, 0.66], ["O", 0.8622, 0.0631, 0.9131], ["O", 0.1622, 0.8378, 0.7343], ["B", 0.3244, 0.3162, 0.844], ["O", 0.0335, 0.506, 0.9623], ["Be", 0.8488, 0.0261, 0.805], ["Be", 0.2028, 0.8416, 0.9044], ["O", 0.4418, 0.4308, 0.96], ["Be", 0.2494, 0.6795, 0.6989], ["Be", 0.0763, 0.9696, 0.8829], ["Be", 0.8472, 0.0467, 0.9468], ["O", 0.9721, 0.4385, 0.6431], ["O", 0.8101, 0.6784, 0.9591], ["Be", 0.3427, 0.0928, 0.8411], ["N", 0.4162, 0.6475, 0.6419], ["Be", 0.6993, 0.6471, 0.8958], ["Be", 0.0877, 0.4376, 0.6592], ["Be", 0.5966, 0.1437, 0.8625], ["O", 0.8853, 0.9575, 0.7762], ["O", 0.4863, 0.9854, 0.9624], ["O", 0.3391, 0.1061, 0.8063], ["O", 0.769, 0.1442, 0.6397], ["O", 0.1707, 0.354, 0.9625], ["O", 0.008, 0.6179, 0.7681], ["O", 0.1975, 0.408, 0.6422], ["Be", 0.9112, 0.3873, 0.7118], ["O", 0.6905, 0.5182, 0.9141], ["Be", 0.0258, 0.1461, 0.7033], ["B", 0.8228, 0.8875, 0.8518], ["O", 0.3619, 0.2267, 0.6531], ["O", 0.7079, 0.8634, 0.8676], ["Be", 0.169, 0.4535, 0.9035], ["Be", 0.4942, 0.2842, 0.8813], ["B", 0.0108, 0.6016, 0.8406], ["N", 0.492, 0.4679, 0.779], ["Be", 0.5453, 0.748, 0.8684], ["O", 0.6906, 0.6027, 0.7194], ["N", 0.6689, 0.8638, 0.6443], ["O", 0.4745, 0.9665, 0.6427], ["O", 0.5975, 0.6397, 0.6685], ["Be", 0.7885, 0.6105, 0.8356], ["B", 0.2988, 0.1139, 0.9104], ["O", 0.9669, 0.1083, 0.7358], ["N", 0.5825, 0.9269, 0.7418], ["B", 0.5587, 0.7252, 0.6524], ["O", 0.3058, 0.9939, 0.9198], ["O", 0.3874, 0.1602, 0.9638], ["O", 0.4279, 0.2438, 0.9125], ["O", 0.1741, 0.9613, 0.8364], ["B", 0.2101, 0.9813, 0.8076], ["Be", 0.4326, 0.1122, 0.7811], ["O", 0.9824, 0.2618, 0.8649], ["N", 0.505, 0.8386, 0.9258], ["O", 0.7731, 0.6834, 0.7738], ["Be", 0.0278, 0.3362, 0.9502], ["O", 0.1637, 0.4975, 0.8719], ["Be", 0.7337, 0.4974, 0.7099], ["B", 0.2948, 0.5374, 0.6548], ["Be", 0.819, 0.3008, 0.6521], ["Be", 0.3276, 0.8992, 0.6578], ["Be", 0.6673, 0.1261, 0.8092], ["O", 0.6507, 0.5143, 0.8161], ["O", 0.418, 0.7692, 0.8621], ["Be", 0.0948, 0.8082, 0.8506], ["N", 0.3198, 0.5281, 0.9196], ["O", 0.2196, 0.5507, 0.6775], ["O", 0.2397, 0.724, 0.9048], ["B", 0.5123, 0.4713, 0.8097], ["O", 0.1863, 0.2667, 0.8477], ["O", 0.2815, 0.8195, 0.6865], ["O", 0.8918, 0.8655, 0.7312], ["Be", 0.3904, 0.0389, 0.9481], ["B", 0.4323, 0.5675, 0.9027], ["Be", 0.4825, 0.3116, 0.9483], ["O", 0.6474, 0.381, 0.961], ["O", 0.827, 0.8053, 0.6782], ["Be", 0.9494, 0.2078, 0.8994], ["Be", 0.0256, 0.723, 0.7929], ["O", 0.4372, 0.0409, 0.8527], ["Be", 0.9442, 0.8566, 0.7008], ["O", 0.4274, 0.4211, 0.6969], ["B", 0.0473, 0.2166, 0.8427], ["O", 0.1946, 0.8935, 0.6414], ["O", 0.87, 0.4981, 0.7201], ["Be", 0.3376, 0.7009, 0.9265], ["N", 0.8186, 0.2737, 0.6877], ["B", 0.1408, 0.6454, 0.9605], ["Be", 0.5469, 0.5779, 0.7049], ["B", 0.7977, 0.1339, 0.6844], ["Be", 0.1197, 0.6859, 0.7443], ["Be", 0.48, 0.3498, 0.6755], ["Be", 0.6024, 0.0443, 0.7181], ["O", 0.5076, 0.6893, 0.7179], ["O", 0.7219, 0.4138, 0.7659], ["O", 0.1507, 0.696, 0.8481], ["O", 0.4037, 0.4348, 0.8286], ["Be", 0.2476, 0.6741, 0.8707], ["O", 0.7035, 0.2017, 0.8371], ["Be", 0.0796, 0.9154, 0.6555], ["B", 0.8411, 0.8037, 0.9446], ["O", 0.3363, 0.0742, 0.6999], ["B", 0.5558, 0.9181, 0.9513], ["O", 0.8168, 0.8603, 0.8232], ["O", 0.7122, 0.0248, 0.7983], ["O", 0.1179, 0.7558, 0.9632], ["B", 0.217, 0.9344, 0.7572], ["N", 0.5994, 0.0344, 0.8858], ["Be", 0.774, 0.3432, 0.8497], ["O", 0.3858, 0.2447, 0.856], ["B", 0.5562, 0.9393, 0.9052], ["O", 0.713, 0.3503, 0.6384], ["O", 0.0318, 0.3421, 0.9166], ["N", 0.1452, 0.8877, 0.7846], ["O", 0.5824, 0.1398, 0.7829], ["O", 0.7671, 0.6143, 0.8678], ["B", 0.4205, 0.1083, 0.7255], ["O", 0.7846, 0.1946, 0.7527], ["O", 0.281, 0.6739, 0.9611], ["Be", 0.3125, 0.4348, 0.9477], ["B", 0.7148, 0.4539, 0.6557], ["Be", 0.9251, 0.2242, 0.7433], ["O", 0.907, 0.9324, 0.9596], ["O", 0.652, 0.3284, 0.8733], ["Be", 0.6695, 0.2498, 0.7565], ["Be", 0.2678, 0.1476, 0.6825], ["N", 0.952, 0.6741, 0.8254], ["O", 0.183, 0.1017, 0.8994], ["N", 0.645, 0.3977, 0.6825], ["Be", 0.2903, 0.3442, 0.7137], ["N", 0.9407, 0.4567, 0.8504], ["Be", 0.8227, 0.9273, 0.8962], ["Be", 0.1729, 0.4734, 0.7361], ["O", 0.6583, 0.0257, 0.6872], ["Be", 0.7218, 0.5223, 0.9449], ["B", 0.7405, 0.682, 0.6651], ["O", 0.2021, 0.6246, 0.7296], ["Be", 0.826, 0.8139, 0.7925], ["O", 0.9382, 0.9533, 0.8697]]}, "structure_after_r2scan": {"lattice_angstrom": [[9.567, 5.524, 0.0], [-9.567, 5.524, 0.0], [0.0, 0.0, 46.404]], "sites_fractional": [["Ga", 0.9997, 0.4947, 0.6052], ["Ga", 0.1725, 0.8416, 0.6038], ["Ga", 0.0008, 0.9983, 0.6041], ["Ga", 0.1699, 0.3378, 0.6033], ["Ga", 0.3498, 0.6729, 0.6045], ["Ga", 0.3405, 0.1763, 0.6123], ["Ga", 0.5017, 0.5075, 0.5997], ["Ga", 0.6721, 0.844, 0.6042], ["Ga", 0.4982, 0.002, 0.6038], ["Ga", 0.6735, 0.3349, 0.6005], ["Ga", 0.8317, 0.6591, 0.6071], ["Ga", 0.8285, 0.1628, 0.6024], ["N", 0.1734, 0.668, 0.5938], ["N", 0.3374, 0.0129, 0.5911], ["N", 0.1733, 0.1697, 0.5937], ["N", 0.3341, 0.5006, 0.5884], ["N", 0.5043, 0.8389, 0.5892], ["N", 0.5022, 0.3377, 0.5926], ["N", 0.6711, 0.6723, 0.5912], ["N", 0.8391, 0.0027, 0.5894], ["N", 0.663, 0.1651, 0.5883], ["N", 0.8415, 0.5044, 0.5894], ["N", 0.9979, 0.8276, 0.5912], ["N", 0.0004, 0.3299, 0.59], ["Ga", 0.1676, 0.6667, 0.5499], ["Ga", 0.3348, 0.0031, 0.5493], ["Ga", 0.1686, 0.1668, 0.5501], ["Ga", 0.3326, 0.5002, 0.5472], ["Ga", 0.5005, 0.8343, 0.5481], ["Ga", 0.4985, 0.3317, 0.5491], ["Ga", 0.6689, 0.6688, 0.5487], ["Ga", 0.8341, 0.0003, 0.5481], ["Ga", 0.6656, 0.1653, 0.5475], ["Ga", 0.8356, 0.5021, 0.5482], ["Ga", 0.999, 0.8316, 0.5492], ["Ga", 0.9997, 0.3328, 0.5484], ["N", 0.0, 0.5, 0.5349], ["N", 0.1667, 0.8333, 0.5349], ["N", 0.0, 0.0, 0.5349], ["N", 0.1667, 0.3333, 0.5349], ["N", 0.3333, 0.6667, 0.5349], ["N", 0.3333, 0.1667, 0.5349], ["N", 0.5, 0.5, 0.5349], ["N", 0.6667, 0.8333, 0.5349], ["N", 0.5, 0.0, 0.5349], ["N", 0.6667, 0.3333, 0.5349], ["N", 0.8333, 0.6667, 0.5349], ["N", 0.8333, 0.1667, 0.5349], ["Ga", 0.0, 0.5, 0.4927], ["Ga", 0.1667, 0.8333, 0.4927], ["Ga", 0.0, 0.0, 0.4927], ["Ga", 0.1667, 0.3333, 0.4927], ["Ga", 0.3333, 0.6667, 0.4927], ["Ga", 0.3333, 0.1667, 0.4927], ["Ga", 0.5, 0.5, 0.4927], ["Ga", 0.6667, 0.8333, 0.4927], ["Ga", 0.5, 0.0, 0.4927], ["Ga", 0.6667, 0.3333, 0.4927], ["Ga", 0.8333, 0.6667, 0.4927], ["Ga", 0.8333, 0.1667, 0.4927], ["N", 0.1667, 0.6667, 0.4789], ["N", 0.3333, 1.0, 0.4789], ["N", 0.1667, 0.1667, 0.4789], ["N", 0.3333, 0.5, 0.4789], ["N", 0.5, 0.8333, 0.4789], ["N", 0.5, 0.3333, 0.4789], ["N", 0.6667, 0.6667, 0.4789], ["N", 0.8333, 1.0, 0.4789], ["N", 0.6667, 0.1667, 0.4789], ["N", 0.8333, 0.5, 0.4789], ["N", 0.0, 0.8333, 0.4789], ["N", 1.0, 0.3333, 0.4789], ["Ga", 0.1667, 0.6667, 0.4367], ["Ga", 0.3333, 1.0, 0.4367], ["Ga", 0.1667, 0.1667, 0.4367], ["Ga", 0.3333, 0.5, 0.4367], ["Ga", 0.5, 0.8333, 0.4367], ["Ga", 0.5, 0.3333, 0.4367], ["Ga", 0.6667, 0.6667, 0.4367], ["Ga", 0.8333, 1.0, 0.4367], ["Ga", 0.6667, 0.1667, 0.4367], ["Ga", 0.8333, 0.5, 0.4367], ["Ga", 0.0, 0.8333, 0.4367], ["Ga", 1.0, 0.3333, 0.4367], ["N", 0.0, 0.5, 0.4229], ["N", 0.1667, 0.8333, 0.4229], ["N", 0.0, 0.0, 0.4229], ["N", 0.1667, 0.3333, 0.4229], ["N", 0.3333, 0.6667, 0.4229], ["N", 0.3333, 0.1667, 0.4229], ["N", 0.5, 0.5, 0.4229], ["N", 0.6667, 0.8333, 0.4229], ["N", 0.5, 0.0, 0.4229], ["N", 0.6667, 0.3333, 0.4229], ["N", 0.8333, 0.6667, 0.4229], ["N", 0.8333, 0.1667, 0.4229], ["Ga", 0.0, 0.5, 0.3808], ["Ga", 0.1667, 0.8333, 0.3808], ["Ga", 0.0, 0.0, 0.3808], ["Ga", 0.1667, 0.3333, 0.3808], ["Ga", 0.3333, 0.6667, 0.3808], ["Ga", 0.3333, 0.1667, 0.3808], ["Ga", 0.5, 0.5, 0.3808], ["Ga", 0.6667, 0.8333, 0.3808], ["Ga", 0.5, 0.0, 0.3808], ["Ga", 0.6667, 0.3333, 0.3808], ["Ga", 0.8333, 0.6667, 0.3808], ["Ga", 0.8333, 0.1667, 0.3808], ["N", 0.1667, 0.6667, 0.367], ["N", 0.3333, 1.0, 0.367], ["N", 0.1667, 0.1667, 0.367], ["N", 0.3333, 0.5, 0.367], ["N", 0.5, 0.8333, 0.367], ["N", 0.5, 0.3333, 0.367], ["N", 0.6667, 0.6667, 0.367], ["N", 0.8333, 1.0, 0.367], ["N", 0.6667, 0.1667, 0.367], ["N", 0.8333, 0.5, 0.367], ["N", 0.0, 0.8333, 0.367], ["N", 1.0, 0.3333, 0.367], ["H", 0.3333, 1.0, 0.345], ["H", 0.1667, 0.1667, 0.345], ["H", 0.3333, 0.5, 0.345], ["H", 0.5, 0.8333, 0.345], ["H", 0.6667, 0.6667, 0.345], ["H", 0.6667, 0.1667, 0.345], ["H", 0.8333, 0.5, 0.345], ["H", 0.0, 0.8333, 0.345], ["H", 1.0, 0.3333, 0.345], ["Ga", 0.0011, 0.5066, 0.0007], ["Ga", 0.1672, 0.8343, 0.0031], ["Ga", 0.9863, 0.9882, 0.9984], ["Ga", 0.164, 0.3308, 0.0016], ["Ga", 0.3275, 0.6648, 0.0012], ["Ga", 0.3329, 0.1624, 0.0004], ["Ga", 0.4908, 0.4865, 0.998], ["Ga", 0.6643, 0.8396, 0.001], ["Ga", 0.4983, 0.9999, 0.0023], ["Ga", 0.6609, 0.3327, 0.999], ["Ga", 0.829, 0.6643, 0.9998], ["Ga", 0.8381, 0.1664, 0.0], ["N", 0.1662, 0.6677, 0.0165], ["N", 0.3324, 0.9981, 0.016], ["N", 0.1592, 0.1569, 0.012], ["N", 0.3328, 0.5001, 0.0137], ["N", 0.4951, 0.8301, 0.0147], ["N", 0.496, 0.3293, 0.0153], ["N", 0.6589, 0.6644, 0.0114], ["N", 0.8322, 0.9986, 0.0154], ["N", 0.6694, 0.1684, 0.0124], ["N", 0.8295, 0.4989, 0.0134], ["N", 0.9961, 0.8298, 0.0135], ["N", 0.9993, 0.3379, 0.0141], ["Ga", 0.1668, 0.6665, 0.0572], ["Ga", 0.3335, 0.0002, 0.057], ["Ga", 0.1655, 0.1644, 0.0551], ["Ga", 0.3342, 0.5006, 0.0557], ["Ga", 0.4991, 0.8324, 0.0564], ["Ga", 0.4998, 0.3332, 0.0562], ["Ga", 0.6646, 0.6658, 0.0548], ["Ga", 0.8338, 0.0002, 0.0565], ["Ga", 0.6678, 0.1679, 0.0553], ["Ga", 0.8328, 0.4997, 0.0555], ["Ga", 0.9992, 0.8332, 0.0559], ["Ga", 0.9999, 0.3344, 0.0559], ["N", 0.0, 0.5, 0.0698], ["N", 0.1667, 0.8333, 0.0698], ["N", 0.0, 0.0, 0.0698], ["N", 0.1667, 0.3333, 0.0698], ["N", 0.3333, 0.6667, 0.0698], ["N", 0.3333, 0.1667, 0.0698], ["N", 0.5, 0.5, 0.0698], ["N", 0.6667, 0.8333, 0.0698], ["N", 0.5, 0.0, 0.0698], ["N", 0.6667, 0.3333, 0.0698], ["N", 0.8333, 0.6667, 0.0698], ["N", 0.8333, 0.1667, 0.0698], ["Ga", 0.0, 0.5, 0.1119], ["Ga", 0.1667, 0.8333, 0.1119], ["Ga", 0.0, 0.0, 0.1119], ["Ga", 0.1667, 0.3333, 0.1119], ["Ga", 0.3333, 0.6667, 0.1119], ["Ga", 0.3333, 0.1667, 0.1119], ["Ga", 0.5, 0.5, 0.1119], ["Ga", 0.6667, 0.8333, 0.1119], ["Ga", 0.5, 0.0, 0.1119], ["Ga", 0.6667, 0.3333, 0.1119], ["Ga", 0.8333, 0.6667, 0.1119], ["Ga", 0.8333, 0.1667, 0.1119], ["N", 0.1667, 0.6667, 0.1257], ["N", 0.3333, 1.0, 0.1257], ["N", 0.1667, 0.1667, 0.1257], ["N", 0.3333, 0.5, 0.1257], ["N", 0.5, 0.8333, 0.1257], ["N", 0.5, 0.3333, 0.1257], ["N", 0.6667, 0.6667, 0.1257], ["N", 0.8333, 1.0, 0.1257], ["N", 0.6667, 0.1667, 0.1257], ["N", 0.8333, 0.5, 0.1257], ["N", 0.0, 0.8333, 0.1257], ["N", 1.0, 0.3333, 0.1257], ["Ga", 0.1667, 0.6667, 0.1679], ["Ga", 0.3333, 1.0, 0.1679], ["Ga", 0.1667, 0.1667, 0.1679], ["Ga", 0.3333, 0.5, 0.1679], ["Ga", 0.5, 0.8333, 0.1679], ["Ga", 0.5, 0.3333, 0.1679], ["Ga", 0.6667, 0.6667, 0.1679], ["Ga", 0.8333, 1.0, 0.1679], ["Ga", 0.6667, 0.1667, 0.1679], ["Ga", 0.8333, 0.5, 0.1679], ["Ga", 0.0, 0.8333, 0.1679], ["Ga", 1.0, 0.3333, 0.1679], ["N", 0.0, 0.5, 0.1817], ["N", 0.1667, 0.8333, 0.1817], ["N", 0.0, 0.0, 0.1817], ["N", 0.1667, 0.3333, 0.1817], ["N", 0.3333, 0.6667, 0.1817], ["N", 0.3333, 0.1667, 0.1817], ["N", 0.5, 0.5, 0.1817], ["N", 0.6667, 0.8333, 0.1817], ["N", 0.5, 0.0, 0.1817], ["N", 0.6667, 0.3333, 0.1817], ["N", 0.8333, 0.6667, 0.1817], ["N", 0.8333, 0.1667, 0.1817], ["Ga", 0.0, 0.5, 0.2239], ["Ga", 0.1667, 0.8333, 0.2239], ["Ga", 0.0, 0.0, 0.2239], ["Ga", 0.1667, 0.3333, 0.2239], ["Ga", 0.3333, 0.6667, 0.2239], ["Ga", 0.3333, 0.1667, 0.2239], ["Ga", 0.5, 0.5, 0.2239], ["Ga", 0.6667, 0.8333, 0.2239], ["Ga", 0.5, 0.0, 0.2239], ["Ga", 0.6667, 0.3333, 0.2239], ["Ga", 0.8333, 0.6667, 0.2239], ["Ga", 0.8333, 0.1667, 0.2239], ["N", 0.1667, 0.6667, 0.2377], ["N", 0.3333, 1.0, 0.2377], ["N", 0.1667, 0.1667, 0.2377], ["N", 0.3333, 0.5, 0.2377], ["N", 0.5, 0.8333, 0.2377], ["N", 0.5, 0.3333, 0.2377], ["N", 0.6667, 0.6667, 0.2377], ["N", 0.8333, 1.0, 0.2377], ["N", 0.6667, 0.1667, 0.2377], ["N", 0.8333, 0.5, 0.2377], ["N", 0.0, 0.8333, 0.2377], ["N", 1.0, 0.3333, 0.2377], ["H", 0.3333, 1.0, 0.2596], ["H", 0.1667, 0.1667, 0.2596], ["H", 0.3333, 0.5, 0.2596], ["H", 0.5, 0.8333, 0.2596], ["H", 0.6667, 0.6667, 0.2596], ["H", 0.6667, 0.1667, 0.2596], ["H", 0.8333, 0.5, 0.2596], ["H", 0.0, 0.8333, 0.2596], ["H", 1.0, 0.3333, 0.2596], ["N", 0.566, 0.1688, 0.7224], ["Be", 0.7748, 0.7038, 0.743], ["N", 0.779, 0.5975, 0.6468], ["O", 0.077, 0.8943, 0.6886], ["B", 0.3803, 0.4296, 0.7634], ["B", 0.0277, 0.3965, 0.8622], ["Be", 0.6715, 0.5024, 0.7812], ["O", 0.9751, 0.1311, 0.8198], ["B", 0.9148, 0.9695, 0.7504], ["O", 0.0212, 0.3524, 0.7278], ["N", 0.3391, 0.0541, 0.7509], ["O", 0.7959, 0.7813, 0.9171], ["N", 0.5399, 0.5976, 0.8868], ["O", 0.0942, 0.8283, 0.8829], ["Be", 0.4657, 0.9069, 0.8619], ["O", 0.897, 0.0831, 0.6836], ["O", 0.1798, 0.2012, 0.6983], ["Be", 0.7322, 0.4719, 0.8846], ["N", 0.2791, 0.4081, 0.7449], ["O", 0.9007, 0.1645, 0.9634], ["O", 0.6697, 0.9231, 0.9645], ["O", 0.9824, 0.9656, 0.6428], ["Be", 0.8711, 0.5, 0.7552], ["B", 0.5381, 0.7972, 0.7307], ["Be", 0.6269, 0.9898, 0.6537], ["Be", 0.6643, 0.2641, 0.6964], ["Be", 0.2097, 0.8931, 0.7029], ["Be", 0.6563, 0.0375, 0.7672], ["Be", 0.8413, 0.9373, 0.6616], ["O", 0.8558, 0.0444, 0.9131], ["O", 0.1596, 0.8274, 0.734], ["B", 0.3219, 0.2922, 0.8445], ["O", 0.0366, 0.5771, 0.9633], ["Be", 0.8513, 0.0395, 0.8015], ["Be", 0.2047, 0.8306, 0.9023], ["O", 0.4387, 0.4163, 0.9606], ["Be", 0.249, 0.673, 0.699], ["Be", 0.0763, 0.9559, 0.8823], ["Be", 0.8349, 0.0195, 0.9465], ["O", 0.9735, 0.433, 0.6434], ["O", 0.8087, 0.6631, 0.9594], ["Be", 0.3451, 0.0745, 0.8398], ["N", 0.4162, 0.6417, 0.6415], ["Be", 0.7003, 0.6302, 0.8958], ["Be", 0.0885, 0.4312, 0.6598], ["Be", 0.5955, 0.1244, 0.8598], ["O", 0.878, 0.944, 0.7785], ["O", 0.4813, 0.9726, 0.9625], ["O", 0.3348, 0.0995, 0.8055], ["O", 0.7697, 0.1393, 0.6397], ["O", 0.1716, 0.3444, 0.9627], ["O", 0.0108, 0.6065, 0.7684], ["O", 0.1975, 0.4021, 0.6421], ["Be", 0.9113, 0.3804, 0.7124], ["O", 0.6964, 0.5039, 0.9142], ["Be", 0.026, 0.1413, 0.7057], ["B", 0.8187, 0.8573, 0.8524], ["O", 0.3648, 0.2291, 0.6529], ["O", 0.7048, 0.8433, 0.8674], ["Be", 0.1687, 0.4367, 0.9036], ["Be", 0.4973, 0.2738, 0.8817], ["B", 0.0128, 0.5875, 0.8409], ["N", 0.4891, 0.4508, 0.7797], ["Be", 0.5433, 0.726, 0.869], ["O", 0.6909, 0.5977, 0.7198], ["N", 0.6678, 0.8591, 0.6448], ["O", 0.4754, 0.9661, 0.6431], ["O", 0.595, 0.6312, 0.6677], ["Be", 0.795, 0.6229, 0.8354], ["B", 0.297, 0.1007, 0.9102], ["O", 0.9679, 0.1001, 0.7384], ["N", 0.5715, 0.9181, 0.742], ["B", 0.5583, 0.7195, 0.6526], ["O", 0.3067, 0.9813, 0.9176], ["O", 0.3694, 0.1358, 0.9634], ["O", 0.4253, 0.2326, 0.9128], ["O", 0.1757, 0.9487, 0.836], ["B", 0.2072, 0.9727, 0.8071], ["Be", 0.4266, 0.1068, 0.7801], ["O", 0.9801, 0.2447, 0.8645], ["N", 0.5039, 0.8298, 0.925], ["O", 0.773, 0.6707, 0.7741], ["Be", 0.0306, 0.2795, 0.9475], ["O", 0.1624, 0.4801, 0.8724], ["Be", 0.735, 0.4921, 0.7109], ["B", 0.2948, 0.5319, 0.6548], ["Be", 0.8193, 0.2943, 0.6528], ["Be", 0.329, 0.9017, 0.6588], ["Be", 0.6584, 0.1177, 0.8083], ["O", 0.6496, 0.5013, 0.8169], ["O", 0.4175, 0.7492, 0.8628], ["Be", 0.0948, 0.7927, 0.8492], ["N", 0.319, 0.5183, 0.9201], ["O", 0.2206, 0.5451, 0.6775], ["O", 0.2354, 0.7095, 0.9053], ["B", 0.5107, 0.4534, 0.8105], ["O", 0.1825, 0.2416, 0.8482], ["O", 0.2798, 0.812, 0.686], ["O", 0.8909, 0.8577, 0.7328], ["Be", 0.3433, 0.9862, 0.9505], ["B", 0.4316, 0.5519, 0.9032], ["Be", 0.4746, 0.2863, 0.9473], ["O", 0.6424, 0.3626, 0.9609], ["O", 0.822, 0.8, 0.6791], ["Be", 0.9439, 0.1861, 0.8978], ["Be", 0.029, 0.7119, 0.7934], ["O", 0.4421, 0.0179, 0.8477], ["Be", 0.938, 0.845, 0.7021], ["O", 0.4283, 0.414, 0.698], ["B", 0.0465, 0.2001, 0.8426], ["O", 0.1971, 0.8986, 0.6417], ["O", 0.8708, 0.4914, 0.7206], ["Be", 0.3384, 0.6895, 0.9256], ["N", 0.8181, 0.267, 0.688], ["B", 0.1674, 0.6886, 0.9602], ["Be", 0.5444, 0.5702, 0.7071], ["B", 0.7967, 0.1274, 0.6861], ["Be", 0.1203, 0.6776, 0.7446], ["Be", 0.4848, 0.3495, 0.6762], ["Be", 0.5942, 0.0353, 0.718], ["O", 0.5045, 0.6832, 0.7174], ["O", 0.7217, 0.4048, 0.7658], ["O", 0.154, 0.6811, 0.8482], ["O", 0.4006, 0.4118, 0.8295], ["Be", 0.2469, 0.6572, 0.8706], ["O", 0.705, 0.1965, 0.8356], ["Be", 0.0756, 0.9094, 0.6564], ["B", 0.838, 0.787, 0.9446], ["O", 0.3316, 0.0654, 0.6985], ["B", 0.5503, 0.9074, 0.9508], ["O", 0.808, 0.7957, 0.8265], ["O", 0.7071, 0.0178, 0.7976], ["O", 0.195, 0.8284, 0.9631], ["B", 0.212, 0.9258, 0.7567], ["N", 0.5974, 0.0223, 0.8843], ["Be", 0.7725, 0.335, 0.8495], ["O", 0.384, 0.2213, 0.8569], ["B", 0.5519, 0.9293, 0.9041], ["O", 0.716, 0.3471, 0.6386], ["O", 0.0337, 0.3161, 0.9163], ["N", 0.1412, 0.8788, 0.7841], ["O", 0.5759, 0.1307, 0.7819], ["O", 0.774, 0.6063, 0.8684], ["B", 0.4152, 0.1008, 0.7247], ["O", 0.7808, 0.1852, 0.7522], ["O", 0.2859, 0.6724, 0.9615], ["Be", 0.3144, 0.4253, 0.9475], ["B", 0.7183, 0.4517, 0.656], ["Be", 0.9236, 0.2166, 0.7443], ["O", 0.9003, 0.915, 0.96], ["O", 0.6525, 0.3185, 0.8731], ["Be", 0.6667, 0.2431, 0.7562], ["Be", 0.271, 0.1491, 0.6826], ["N", 0.9575, 0.6621, 0.8257], ["O", 0.1776, 0.0869, 0.9004], ["N", 0.6494, 0.3962, 0.6828], ["Be", 0.2911, 0.3366, 0.7151], ["N", 0.9403, 0.4435, 0.8514], ["Be", 0.819, 0.9107, 0.8955], ["Be", 0.1731, 0.4657, 0.7367], ["O", 0.657, 0.019, 0.6877], ["Be", 0.7224, 0.5047, 0.9448], ["B", 0.7387, 0.6772, 0.6655], ["O", 0.2014, 0.616, 0.7294], ["Be", 0.8235, 0.7971, 0.7939], ["O", 0.9358, 0.9377, 0.8695]]}, "definitions": "The barrier for holes is the channel's valence edge less the insulator's, and that for electrons is the insulator's conduction edge less the channel's. By our own rule, the glass's valence edge passes over one filled level for every 20 anions, which in oxides usually puts it 0.2 to 0.7 eV under the highest, and with nitrogen can put it further. Its conduction edge passes over up to as many empty levels that are spread over fewer than ten atoms.", "run_times": ["r²SCAN and HSE06 on the channel's crystal (4 atoms): 11 s on 16 vCPUs (Intel Xeon).", "melt, quench and vibrations of the glass with PET-MAD, 6 runs (151 atoms): 2,880 to 4,145 s each on 4 vCPUs (AMD EPYC).", "r²SCAN relaxation of the glass in the DFT code, 6 runs (151 atoms): 141 to 444 s each on 16 vCPUs (Intel Xeon).", "levels of the glass in the DFT code, once with HSE06 and twice with dielectric-dependent PBE0, 6 runs (151 atoms): 191 to 449 s each on 16 vCPUs (Intel Xeon).", "melt and quench of the insulator on the channel with PET-MAD, 10 runs (334 atoms): 776 to 3,225 s each on 16 vCPUs (AMD EPYC, Intel Xeon).", "r²SCAN relaxation of the stack in the DFT code, 10 runs (424 atoms): 281 to 1,135 s each on 16 vCPUs (Intel Xeon)."]}